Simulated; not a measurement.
{"material": "Bi on BAs(001)", "family": "semiconductors under one contact", "design": {"semiconductor": "BAs", "face": "(001)", "contact": "Bi"}, "name": "Bi on BAs(001)", "semiconductor": "BAs", "semiconductor_face": "(001)", "contact": "Bi", "contact_structure": "arsenic type", "contact_space_group": "R-3m", "spin": "none, so any magnetic order is left out", "terminating_element": null, "segregated_element": null, "method": "Periodic cells of alternating semiconductor and contact, each with two interfaces and its own orientation of the contact, which takes the strain. The learned potential PET-MAD chose each cell's endings and arrangement. Our DFT code then relaxed all but the semiconductor's middle in r²SCAN (PAW, 480 eV). A barrier joins r²SCAN's Fermi level to the bulk's HSE06 band edges through the electrostatic potential in that middle, with spin–orbit coupling in the valence edge. It and the interface energy are means of the cell's two interfaces. The interface energy is against the bulk semiconductor and the strained contact, whose strain energy is the learned potential's, at the chemical potentials given, which are in the middle of any range that is left free, and against the pure element for any added atoms. That with no reservoir has each cell at the potentials that favour it least, of those that the two crystals allow. A relaxation has settled once its forces are under 0.12 eV/Å and the next step promises under 0.03 eV, or once they are under 0.35 eV/Å and two steps have gained under 0.03 eV.", "check_against_measurements": {"summary": "The calculated electron barriers were compared with 84 published values, for cleanly laid metals and a few silicides on 16 semiconductors, and their difference between two semiconductors under one contact was 0.42 eV off (root mean square), or 0.38 eV without two partly finished cases. Diamond, SiC, GaN and ZnO were then set aside, as their barriers had been 0.6 to 1.2 eV off in separate checks of changing the contact, and on the other eleven it was 0.30 eV off, against 0.58 eV for predicting none, with barriers that were 0.16 eV too low on average, and nearly 0.4 eV on ZnS, ZnTe and CdTe. The difference between two contacts on one III–V crystal was worse than predicting none, and so was that between two nitrides or other such compounds on Si or Ge. On Ge, counting a later comparison, six of the seven contacts that were calculated under 0.35 eV measure 0.49 to 0.60. The ordered alloys, InAs, GaSb, AlSb, AlP, BP, BAs, BeTe, CdSe, the polar faces of CdS, compound contacts on any of these but Si and Ge, hole barriers, interface energies and the effect of changing the face are unchecked.", "properties": {"electron barrier": {"bar": "missed, with an error in a change of 0.42 eV, against a bar of 0.40 and 1.50 for predicting no change, once two partly finished cases are counted", "least_change_taken_as_resolved": "0.45 eV"}}, "failed": {"a barrier's change between two contacts on one III–V crystal": "an error in a change of 0.22 eV, against a bar of 0.40 and 0.17 for predicting no change", "a barrier's change between two nitrides or other such compounds on Si or Ge": "an error in a change of 0.36 eV, against a bar of 0.40 and 0.26 for predicting no change"}}, "notes": ["with one cell, the barrier is that of the arrangement found, and another search could give a different one", "arsenic's chemical potential is against its layers as r²SCAN relaxed them, which lie much further apart than in grey arsenic", "every interface is clean and at 0 K; the search lets the outer 3 to 4 Å of each crystal mix, which for a reactive metal can take up most or all of the contact, as that may be only 11 Å thick", "the search is short and can miss the lowest arrangement, and the barriers have no image lowering or band bending", "the k-mesh is shifted to leave out the zone's centre, so states at a band's very edge aren't sampled; a negative barrier means that the Fermi level lies in the band, and its size is rough", "VASP supplied the band edges' small steps from the k-mesh to the true extrema, and the spin–orbit shift"], "caution": "Some of these results are doubtful; see the notes after them.", "electron_barrier_eV": 1.31, "hole_barrier_eV": 0.45, "hse06_band_gap_eV": 1.76, "interface_energy_J_per_m2": 0.67, "interface_energy_with_no_reservoir_J_per_m2": 0.74, "values_are": "means over the cells", "cells_without_a_result": 0, "barrier_standard_error_eV": 0.14, "barrier_standard_error_is": "from the 0.14 eV by which such a contact's cells usually scatter", "chemical_potentials_against_the_elements_eV": {"B": -0.1, "As": -0.1, "Bi": 0.0}, "cells": [{"contact_face": "(01-12)", "contact_strains_percent": [5.6, -2.2], "area_angstrom2": 45.8, "formula": "As44B40Bi20", "electron_barrier_eV": 1.31, "hole_barrier_eV": 0.45, "interface_energy_J_per_m2": 0.67, "k_mesh": [4, 4, 1], "largest_force_eV_per_angstrom": 0.106, "relaxation_settled": true, "thickest_mixed_layer_angstrom": 0.0, "contact_atoms": 20, "contact_atoms_over_3.6_angstrom_from_the_semiconductors": 12, "structure_from_the_learned_potential": {"lattice_angstrom": [[6.769, 0.0, 0.0], [0.0, 6.769, 0.0], [-0.575, -0.617, 42.718]], "species": ["Bi", "Bi", "Bi", "Bi", "As", "As", "As", "As", "B", "B", "B", "B", "As", "As", "As", "As", "B", "B", "B", "B", "As", "As", "As", "As", "B", "B", "B", "B", "As", "As", "As", "As", "B", "B", "B", "B", "As", "As", "As", "As", "B", "B", "B", "B", "As", "As", "As", "As", "B", "B", "B", "B", "As", "As", "As", "As", "B", "B", "B", "B", "As", "As", "As", "As", "B", "B", "B", "B", "As", "As", "As", "As", "B", "B", "B", "B", "As", "As", "As", "As", "B", "B", "B", "B", "As", "As", "As", "As", "Bi", "Bi", "Bi", "Bi", "Bi", "Bi", "Bi", "Bi", "Bi", "Bi", "Bi", "Bi", "Bi", "Bi", "Bi", "Bi"], "cartesian_positions_angstrom": [[4.982, 6.738, -14.186], [1.612, 3.313, -14.177], [5.265, 3.551, -14.296], [1.87, 0.191, -14.235], [1.689, 3.835, -11.325], [5.071, 6.318, -11.317], [1.697, 6.348, -11.333], [5.084, 3.817, -11.331], [6.772, 6.681, -10.176], [3.392, 3.474, -10.177], [3.379, 6.675, -10.165], [-0.007, 3.48, -10.166], [3.384, 1.694, -9.081], [6.772, 1.695, -9.081], [3.383, 5.074, -8.861], [6.77, 5.081, -8.861], [5.077, 1.693, -7.847], [1.693, 1.694, -7.844], [5.076, 5.077, -7.703], [1.692, 5.078, -7.7], [5.077, 3.358, -6.58], [5.076, 0.029, -6.58], [1.691, 3.359, -6.577], [1.692, 0.029, -6.578], [3.384, 3.366, -5.382], [3.384, 6.789, -5.381], [-0.002, 3.366, -5.381], [-0.002, 6.789, -5.382], [3.385, 5.077, -4.197], [3.385, 1.694, -4.177], [0.001, 5.078, -4.197], [0.0, 1.693, -4.177], [5.077, 1.692, -2.992], [5.077, 5.077, -2.992], [1.692, 1.692, -2.992], [1.692, 5.077, -2.992], [5.077, 3.384, -1.795], [5.077, 6.769, -1.795], [1.692, 3.384, -1.795], [1.692, 6.769, -1.795], [0.0, 6.769, -0.598], [0.0, 3.384, -0.598], [3.384, 6.769, -0.598], [3.384, 3.384, -0.598], [0.0, 1.692, 0.598], [0.0, 5.077, 0.598], [3.384, 1.692, 0.598], [3.384, 5.077, 0.598], [1.692, 5.077, 1.795], [1.692, 1.692, 1.795], [5.077, 5.077, 1.795], [5.077, 1.692, 1.795], [1.692, 6.769, 2.992], [1.692, 3.384, 2.992], [5.077, 6.769, 2.992], [5.077, 3.384, 2.992], [3.384, 3.383, 4.179], [3.384, 6.767, 4.179], [-0.001, 3.383, 4.196], [-0.0, 6.768, 4.196], [3.384, 5.076, 5.368], [3.385, 1.691, 5.368], [0.001, 5.076, 5.398], [0.0, 1.692, 5.398], [5.056, 5.075, 6.578], [1.712, 5.075, 6.58], [5.056, 1.69, 6.579], [1.712, 1.69, 6.579], [1.722, 6.768, 7.775], [5.047, 6.767, 7.775], [1.722, 3.382, 7.775], [5.047, 3.384, 7.775], [6.768, 6.767, 8.896], [6.769, 3.382, 8.897], [3.384, 6.766, 9.045], [3.384, 3.382, 9.046], [0.004, 5.076, 10.057], [6.766, 1.69, 10.057], [3.384, 5.076, 10.28], [3.382, 1.69, 10.28], [5.171, 5.081, 11.362], [1.596, 1.696, 11.365], [5.165, 1.686, 11.373], [1.601, 5.07, 11.375], [1.266, 3.377, 12.529], [5.499, 6.763, 12.531], [5.531, 3.39, 12.51], [1.246, 0.004, 12.528], [4.888, 6.582, 15.422], [1.535, 3.185, 15.492], [1.764, 0.071, 15.381], [5.119, 3.463, 15.37], [1.646, 3.268, 18.723], [5.016, -0.12, 18.703], [4.705, 2.939, 18.752], [1.306, 6.329, 18.758], [1.567, 6.588, 21.94], [4.956, 3.205, 21.921], [4.654, 6.292, 21.974], [1.269, 2.908, 21.996], [1.526, 3.16, 25.167], [4.912, 6.534, 25.163], [4.585, 2.823, 25.189], [1.201, 6.221, 25.216]]}, "structure_relaxed_in_r2scan": {"lattice_angstrom": [[6.769, 0.0, 0.0], [0.0, 6.769, 0.0], [-0.712, -0.752, 43.396]], "species": ["Bi", "Bi", "Bi", "Bi", "As", "As", "As", "As", "B", "B", "B", "B", "As", "As", "As", "As", "B", "B", "B", "B", "As", "As", "As", "As", "B", "B", "B", "B", "As", "As", "As", "As", "B", "B", "B", "B", "As", "As", "As", "As", "B", "B", "B", "B", "As", "As", "As", "As", "B", "B", "B", "B", "As", "As", "As", "As", "B", "B", "B", "B", "As", "As", "As", "As", "B", "B", "B", "B", "As", "As", "As", "As", "B", "B", "B", "B", "As", "As", "As", "As", "B", "B", "B", "B", "As", "As", "As", "As", "Bi", "Bi", "Bi", "Bi", "Bi", "Bi", "Bi", "Bi", "Bi", "Bi", "Bi", "Bi", "Bi", "Bi", "Bi", "Bi"], "cartesian_positions_angstrom": [[5.071, 6.742, -14.241], [1.686, 3.382, -14.24], [5.199, 3.467, -14.522], [1.817, 0.135, -14.502], [1.691, 3.835, -11.355], [5.075, 6.314, -11.347], [1.692, 6.38, -11.381], [5.076, 3.771, -11.376], [6.784, 6.679, -10.192], [3.396, 3.473, -10.192], [3.367, 6.678, -10.191], [-0.014, 3.474, -10.192], [3.385, 1.692, -9.089], [6.768, 1.693, -9.09], [3.383, 5.075, -8.888], [6.769, 5.076, -8.889], [5.077, 1.69, -7.855], [1.692, 1.69, -7.857], [5.076, 5.068, -7.721], [1.692, 5.085, -7.72], [5.076, 3.355, -6.589], [5.076, 0.022, -6.592], [1.692, 3.36, -6.595], [1.692, 0.029, -6.588], [3.383, 3.364, -5.391], [3.385, 6.788, -5.39], [0.001, 3.364, -5.392], [-0.0, 6.788, -5.39], [3.384, 5.076, -4.203], [3.384, 1.692, -4.181], [-0.0, 5.076, -4.203], [-0.0, 1.692, -4.18], [5.077, 1.692, -2.992], [5.077, 5.077, -2.992], [1.692, 1.692, -2.992], [1.692, 5.077, -2.992], [5.077, 3.384, -1.795], [5.077, 6.769, -1.795], [1.692, 3.384, -1.795], [1.692, 6.769, -1.795], [0.0, 6.769, -0.598], [0.0, 3.384, -0.598], [3.384, 6.769, -0.598], [3.384, 3.384, -0.598], [0.0, 1.692, 0.598], [0.0, 5.077, 0.598], [3.384, 1.692, 0.598], [3.384, 5.077, 0.598], [1.692, 5.077, 1.795], [1.692, 1.692, 1.795], [5.077, 5.077, 1.795], [5.077, 1.692, 1.795], [1.692, 6.769, 2.992], [1.692, 3.384, 2.992], [5.077, 6.769, 2.992], [5.077, 3.384, 2.992], [3.384, 3.386, 4.182], [3.386, 6.77, 4.182], [0.001, 3.386, 4.199], [0.001, 6.77, 4.199], [3.388, 5.078, 5.374], [3.388, 1.694, 5.374], [0.001, 5.078, 5.405], [0.001, 1.694, 5.405], [5.058, 5.078, 6.59], [1.717, 5.08, 6.586], [5.058, 1.696, 6.59], [1.717, 1.694, 6.586], [1.722, 6.772, 7.788], [5.05, 6.772, 7.786], [1.728, 3.387, 7.784], [5.056, 3.388, 7.793], [6.766, 6.772, 8.914], [6.784, 3.388, 8.916], [3.389, 6.772, 9.053], [3.388, 3.388, 9.054], [0.006, 5.082, 10.083], [6.773, 1.695, 10.083], [3.394, 5.081, 10.286], [3.392, 1.696, 10.286], [5.175, 5.097, 11.389], [1.609, 1.71, 11.382], [5.174, 1.681, 11.39], [1.611, 5.068, 11.383], [1.312, 3.389, 12.565], [5.472, 6.773, 12.578], [5.539, 3.39, 12.545], [1.249, 0.006, 12.545], [4.972, 6.673, 15.697], [1.642, 3.285, 15.71], [1.72, 0.03, 15.433], [5.131, 3.414, 15.43], [1.536, 3.197, 18.875], [4.902, -0.186, 18.869], [4.767, 3.043, 19.044], [1.364, 6.428, 19.036], [1.455, 6.5, 22.196], [4.836, 3.111, 22.196], [4.684, 6.347, 22.385], [1.303, 2.96, 22.391], [1.372, 3.044, 25.547], [4.756, 6.409, 25.544], [4.6, 2.869, 25.71], [1.215, 6.273, 25.717]]}}], "notes_on_the_results": {"notes": ["in cell 1 the two interfaces together are rich in the semiconductor's anions, as the search could choose among a face's endings and add atoms; a real contact with fewer to draw on could have another barrier", "the search could add or remove atoms at the chemical potentials given, as if from a reservoir, and the interface energy includes what that gained; had the two crystals been their only source, with pure elements left over, the same cells would give 0.74 J/m², or less if those elements reacted in turn"]}, "run_times": ["structure search with the learned potential PET-MAD (104 atoms): 525 s on 16 vCPUs (AMD EPYC).", "r²SCAN relaxation in our DFT code (104 atoms): 304 s on 16 vCPUs (Intel Xeon).", "r²SCAN single point in our DFT code (104 atoms): 369 s on 16 vCPUs (AMD EPYC)."]}